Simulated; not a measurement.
{"formula": "SnVO(PO4)", "space_group": "P-1", "property": "lattice thermal conductivity", "of": {"temperature_K": 300}, "method": {"name": "the phonons' Boltzmann equation with three-phonon, four-phonon and isotope scattering but none by spins, and wave-like tunnelling between branches, on forces from r²SCAN+U", "program": "The DFT code, phono3py 4.13 and FourPhonon 1.3, with our own scripts for the force constants", "known_error": "In our test of r²SCAN near 300 K on 44 crystals that are bonded in three dimensions, it lay typically 13% above single crystals' measured values and 50% above polycrystals', and one in ten was off by a factor of 2. None of those was a metal or a magnet, or held hydrogen."}, "notes": ["The crystal is taken as perfectly ordered, and any mixing of its elements on one kind of site, as in a solid solution, would usually lower the conductivity, and greatly if their masses differ widely.", "The conductivity is a mean over directions, for the perfect lattice as it is at 0 K, whether or not that survives to this temperature.", "The force constants were fitted to the forces in 142 randomly displaced supercells, with Born charges found by perturbation theory with PBEsol+U, on the crystal as relaxed in that, with a U of 2.4 eV on V.", "The forces are those of the antiferromagnetic state that was calculated, at 0 K. Heat that the spins carry is left out, and so is their scattering of phonons. That scattering would lower the lattice's part, above all where the spins are disordered. In our test at 300 K, MnF₂, MnO and MnTe, and NiO and Fe₂O₃ with a U, came out at 0.7 to 1.4 times their measured conductivities, but Cr₂O₃ at 3.4 times.", "The strongest bonds set the cubic forces' share, which says little of a loosely held atom.", "The carriers' medians are weighted by the heat that each mode carries, and that of the free path needn't be the product of the other two. These medians follow whichever modes still carry the heat, so more scattering can raise them.", "Branches are counted from the lowest at each wavevector.", "The phonons' mesh has 441 wavevectors, and a listed mode's share of the heat is that of all its equivalent wavevectors together. The modes nearest Γ also stand for the longer waves that the mesh misses, so their shares, and those of the lowest frequencies, depend on the mesh.", "Tunnelling between branches is in the conductivity, and is left out of the shares of the heat and of the medians.", "The grains' walls are taken to scatter every phonon. The values by axis within one grain have the bulk crystal's tunnelling.", "The heat capacity and the diffusivity too are the vibrations' alone.", "Wavevectors q are in the reciprocal axes of the conventional cell.", "The values leave out spin–orbit coupling.", "The remaining notes are on the crystal's structure and ground state.", "In our tests on oxides, the gap in r²SCAN with a U missed measured ones by 0.5 eV on average, and was about as often too wide as too narrow.", "r²SCAN+U can choose the wrong magnetic order, or give one to a crystal that really has none."], "structure": {"cell": {"a": 5.267, "b": 6.579, "c": 6.87, "alpha": 112.88, "beta": 107.63, "gamma": 95.56}, "sites": [["Sn", "2i", 0.0995, 0.2778, 0.0305], ["V", "2i", 0.3411, 0.8646, 0.7407], ["P", "2i", 0.325, 0.3074, 0.6037], ["O", "2i", 0.0695, 0.2628, 0.3956], ["O", "2i", 0.2639, 0.1661, 0.726], ["O", "2i", 0.2779, 1.0028, 0.0379], ["O", "2i", 0.4075, 0.5637, 0.7708], ["O", "2i", 0.4352, 0.7572, 0.4696]], "relaxed_in": "r²SCAN+U (U = 1 eV on V)", "starting_structure": "a calculated one from the Materials Project"}, "values": {"conductivity_W_per_m_K": 2.5, "conductivity_by_axis_W_per_m_K": {"a": 2.6, "b": 2.7, "c": 2.4}, "principal_conductivities_W_per_m_K": [2.1, 2.6, 2.8], "isotopically_pure_conductivity_W_per_m_K": 2.5, "conductivity_in_100_nm_grains_W_per_m_K": 2.0, "conductivity_by_axis_within_one_100_nm_grain_W_per_m_K": {"a": 2.0, "b": 2.3, "c": 1.9}, "frequency_below_which_heat_is_carried_in_100_nm_grains_cm-1": {"50%": 89, "90%": 409}, "percent_of_heat_by_the_lowest_three_branches_in_100_nm_grains": 47, "lattice_thermal_diffusivity_mm2_per_s": 1.1, "isochoric_heat_capacity_MJ_per_m3_K": 2.3, "heat_carriers": {"median_free_path_nm": 12, "median_speed_km_per_s": 2.5, "median_lifetime_ps": 4.3, "percent_of_heat_capacity_that_carries_half_the_heat": 0.8}, "frequency_below_which_heat_is_carried_cm-1": {"50%": 52, "90%": 345}, "percent_of_heat_by_frequency_cm-1": {"0 to 50": 47, "50 to 100": 16, "100 to 150": 9, "150 to 200": 8, "200 to 250": 4, "250 to 300": 3, "300 to 350": 2, "350 to 400": 2, "400 to 450": 3, "450 to 500": 2, "over 500": 4}, "percent_of_heat_by_branch": {"1": 23, "2": 23, "3": 12, "4": 3, "5": 5, "6": 2, "7 to 48": 32}, "modes_that_carry_the_most_heat": [{"branch": 2, "at": "q = (0, 1/7, 0)", "equivalent_wavevectors": 2, "frequency_cm-1": 30, "speed_km_per_s": 3.7, "lifetime_ps": 29, "percent_of_heat": 3.1}, {"branch": 2, "at": "q = (1/9, 0, 0)", "equivalent_wavevectors": 2, "frequency_cm-1": 24, "speed_km_per_s": 3.0, "lifetime_ps": 39, "percent_of_heat": 2.7}, {"branch": 1, "at": "q = (1/9, 0, 0)", "equivalent_wavevectors": 2, "frequency_cm-1": 20, "speed_km_per_s": 2.7, "lifetime_ps": 47, "percent_of_heat": 2.7}, {"branch": 3, "at": "q = (0, 0, 1/7)", "equivalent_wavevectors": 2, "frequency_cm-1": 44, "speed_km_per_s": 5.2, "lifetime_ps": 12, "percent_of_heat": 2.5}, {"branch": 1, "at": "q = (0, 1/7, −1/7)", "equivalent_wavevectors": 2, "frequency_cm-1": 22, "speed_km_per_s": 2.4, "lifetime_ps": 53, "percent_of_heat": 2.4}, {"branch": 1, "at": "q = (1/9, −1/7, 0)", "equivalent_wavevectors": 2, "frequency_cm-1": 25, "speed_km_per_s": 2.8, "lifetime_ps": 39, "percent_of_heat": 2.3}, {"branch": 2, "at": "q = (0, 1/7, −1/7)", "equivalent_wavevectors": 2, "frequency_cm-1": 30, "speed_km_per_s": 3.9, "lifetime_ps": 18, "percent_of_heat": 2.2}, {"branch": 1, "at": "q = (1/9, 0, −1/7)", "equivalent_wavevectors": 2, "frequency_cm-1": 25, "speed_km_per_s": 2.9, "lifetime_ps": 32, "percent_of_heat": 2.0}], "heat_capacity_weighted_anharmonic_linewidth_percent_of_frequency": 2.8, "cubic_forces_at_classical_thermal_displacements_percent_of_harmonic": 13, "four_phonon_percent_of_heat_carrying_phonons_scattering": 15, "tunnelling_percent_of_conductivity": 15}, "ground_state": {"method": "r²SCAN+U", "program": "dft", "energy_above_hull_meV_per_atom": 0, "magnetic_order": "antiferromagnetic"}, "notes_on_the_results": {"notes": ["The direction of the lowest principal value lies 26° from the normal to a and b.", "The conductivity would be 17% higher without four-phonon scattering, and 1% lower in the relaxation-time approximation.", "Our own correction for the longest sound waves, which phono3py's mesh samples poorly, gives 14% of the conductivity.", "Tunnelling isn't calculated again for the mean values without four-phonon scattering, with one isotope of each element and in grains, but is held at 0.37 W/(m K).", "By the fitted force constants, the lowest optical mode at Γ is 58 cm⁻¹, moving the atoms mostly along c, with 94% of its kinetic energy on Sn; and the lowest mode of the waves that double the cell, at q = (0, 0, 1/2), is 49 cm⁻¹, with 93% of its kinetic energy on Sn.", "A separate calculation of its harmonic spectrum, by frozen waves, found no imaginary mode at its own wavevectors."]}, "run_times": {"this_property": ["Drawing of randomly displaced supercells: 2 s on 4 vCPUs (Intel Xeon).", "r²SCAN+U single point, 146 runs (spin-polarised): from 25 s (48 atoms, 12 k-points) to 5.2 min (80 atoms, 2×2×2 k-mesh) on 16 vCPUs, summing to 3.1 h.", "PBEsol+U single point, 4 runs (16 atoms, spin-polarised): from 12 s (36 k-points, light settings) to 28 s (48 k-points) on 4 vCPUs, summing to 80 s.", "PBEsol+U single point (16 atoms, 210 k-points, spin-polarised): 31 s on 16 vCPUs (AMD EPYC).", "PBEsol+U search for the lowest filling of the orbitals, 2 runs (16 atoms, 18 k-points, spin-polarised, light settings): 15 to 44 s each on 4 vCPUs.", "PBEsol+U relaxation (16 atoms, 48 k-points, spin-polarised, 8 steps): 23 s on 16 vCPUs (AMD EPYC).", "PBEsol+U single point with band energies, 2 runs (16 atoms, 210 k-points, spin-polarised): 35 s (bands at 53 k-points) and 42 s (bands at 150 k-points) on 16 vCPUs (AMD EPYC).", "PBEsol+U DFPT permittivity and Born charges with their ground state (16 atoms, 150 k-points, 8×8×8 k-mesh for the field's response in a reduced basis, spin-polarised): 5.9 min on 32 vCPUs (AMD EPYC).", "phono3py and FourPhonon, phonon Boltzmann transport with three-phonon scattering and randomly sampled four-phonon processes, after a fit of force constants to given forces (16 atoms, 441 three-phonon q-points): 9.5 min on 16 vCPUs (Intel Xeon).", "Together these used 56 vCPU-hours."]}}